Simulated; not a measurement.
{"formula": "Y6Sb2TeSe3", "space_group": "C2/m", "property": "Mössbauer parameters", "of": {"nucleus": "121Sb"}, "method": {"name": "r²SCAN+rVV10", "program": "our DFT code", "known_error": "In our tests its isomer shifts missed 16 measured ones by 0.5 mm/s on average, and its quadrupole couplings missed 83 measured ones of various elements, three of them Sb's, by 10% in the median."}, "notes": ["The parameters are for atoms at rest. Velocities are for the γ ray of 37.13 keV. The coupling is eQVzz, for the ground level's tabulated quadrupole moment Q of −543 mb (Stone, IAEA, INDC(NDS)-0833, 2021).", "The isomer shift is against InSb, from the density at the nucleus by a straight line that is fitted to the measured shifts of 16 sites. In our tests that line put InSb itself at +0.47 mm/s, and not at zero. How well it ranks similar crystals hasn't been tested.", "Spin–orbit coupling is left out, which can move the gradients at and beside Sb and Te. In our tests it moved some heavy elements' by next to nothing, and Bi's in Bi₂Se₃ by over half."], "caution": "Some of these results are doubtful; see the notes after them.", "structure": {"cell": {"a": 18.367, "b": 4.207, "c": 8.434, "beta": 103.38}, "sites": [["Y", "4i", 0.1644, 0, 0.5906], ["Y", "4i", 0.174, 0, 0.0782], ["Y", "4i", 0.497, 0, 0.269], ["Sb", "4i", 0.3342, 0, 0.6686], ["Te", "2a", 0, 0, 0], ["Se", "2c", 0, 0, 0.5], ["Se", "4i", 0.3353, 0, 0.1667]], "relaxed_in": "r²SCAN+rVV10", "starting_structure": "a calculated one from the Alexandria database"}, "values": {"sites": {"Sb": {"isomer_shift_mm_per_s": 1.71, "quadrupole_coupling_mm_per_s": -0.71, "Vzz_1e21_V_per_m2": 1.63, "asymmetry": 0.39, "Vzz_axis": "at 53° to its shortest bond (to Y)"}}}, "ground_state": {"method": "r²SCAN+rVV10", "program": "our DFT code", "energy_above_hull_meV_per_atom": 18, "magnetic_order": "none"}, "repeats": [{"of": "a Mössbauer calculation", "report": ["Mössbauer parameters of ¹²¹Sb, by VASP in r²SCAN+rVV10, for the crystal at rest and without moments. Every atom is held where it was in our DFT code's calculation of the quadrupole splitting.", "Sb: quadrupole coupling eQVzz −0.72 mm/s, from Vzz = +1.65 at 53° to its shortest bond (to Y) and η = 0.40 (a coarser mesh of k-points changes it by 0.05 mm/s).", "Vzz is in 10²¹ V/m², and the coupling is for Q = −543 mb.", "Spin–orbit coupling is left out, which can move the gradients at and beside Sb and Te.", "By ABINIT in r²SCAN, with every atom held where it was in our DFT code's calculation, the isomer shift of ¹²¹Sb is +1.96 mm/s at Sb. ABINIT freezes the core electrons, so it has a straight-line calibration of its own, which misses 16 measured sites by 0.62 mm/s on average.", "ABINIT's shift is for our DFT code's structure, and comes from a line of its own, fitted to nearly the same measured crystals. It leaves out the dispersion correction. The number of sites follows from the structure, which the repeat holds, so it isn't checked."]}], "notes_on_the_results": {"notes": ["At Sb, a coarser mesh of k-points changes the quadrupole coupling by 0.05 mm/s.", "By Löwdin's projections, Sb's valence shell holds 1.49 s and 4.00 p electrons, of which the p orbital along the axis of Vzz holds 1.34 electrons, and the two across it 1.33 each on average. These counts move charge from anions to cations, so they compare only between sites with like neighbours, and to about 0.03 electron. In our tests an imbalance of under 0.2 electron followed the gradient poorly. In a few test crystals an s electron was worth about −19 mm/s of shift, and a p electron +1."]}, "run_times": {"this_property": ["Our DFT code, r²SCAN+rVV10 single point with electric field gradients, 2 runs (12 atoms): 20 s (288 k-points) and 31 s (600 k-points) on 16 vCPUs (AMD EPYC).", "Our DFT code, r²SCAN+rVV10 single point (12 atoms, 288 k-points): 15 s on 16 vCPUs (AMD EPYC).", "Together these used 18 vCPU-minutes."]}}